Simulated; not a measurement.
{"material": "amorphous Sc₀.₅Si₀.₅O₁.₀₇N₀.₄₆ on GaN", "family": "amorphous insulators on GaN and silicon carbide", "design": {"channel": "GaN", "host": "Si", "guest": "Sc", "share": 0.5, "nitrogen": 0.3}, "what": "one periodic stack of amorphous Sc₀.₅Si₀.₅O₁.₀₇N₀.₄₆ and GaN(0001), with two interfaces", "formula": "Ga120Sc24H18N144O57Si24", "method": "Quenched from the melt with the learned potential PET-MAD, and partly relaxed in r²SCAN with the channel's inner planes held. The barriers use this stack's line-up, HSE06 edges for the channel, and dielectric-dependent PBE0 edges for the vibrating glass. The channel is two mirrored halves, whose backs are capped with hydrogen and face each other across a gap.", "check_against_measurements": {"summary": "Barriers for holes were compared with 18 photoemission values from three groups, mostly of simple oxides on GaN. A change of insulator within one group's values was 0.63 eV off, against 1.03 eV for predicting no change, but among the metal oxides alone it was hardly better than predicting no change. Barriers for electrons failed the same check (1.6 eV off, no better than no change), and oxynitrides, the interface's own dipole and the other properties are unchecked.", "properties": {"barrier for holes": {"bar": "missed, with an error in a change of 0.63 eV, where 0.5 was allowed and predicting no change gives 1.03", "least_change_taken_as_resolved": "0.65 eV"}}, "failed": {"barrier for electrons": "an error in a change of 1.63 eV, against a bar of 0.50 and 1.60 for predicting no change"}}, "known_limit": "Against 12 measured cases on GaN and SiC, ten of this method's conduction edges were within about 0.8 eV, as often high as low. MgO's was about 3 eV too low, and that of an oxide of Al and Ti 1.5 eV too high. So a change in the barrier for electrons between insulators was no better than predicting none.", "caveats": ["By our own rule, a cell is partly crystallised if its cations' strongest Bragg peak is over half a perfect crystal's. Glassy ones have 0.15 to 0.4 of it, and some lie between.", "The hybrid's gaps of these glasses can miss those of real films by about 2 eV either way. Silica's is 9.9 eV against a measured 8.9 (Afanas'ev and Stesmans, 2000), and MgO's barriers on GaN are 2.3 eV for holes and 0.1 for electrons, against a measured 1.2 and 2.8 (Supardan and colleagues, 2019)."], "against_photoemission": "This very pair wasn't compared. In the check's SiO₂ on GaN, the barrier for holes is within 0.1 eV of the median of 2 series of measurements (whose values span 1.2 eV). Nitrogen moves the valence edge, and this design may miss by another amount.", "quench_ps": 13.8, "partly_crystallised": false, "strongest_bragg_peak_of_the_cations": 0.283, "barriers_ev": {"electrons": 2.792, "holes": -0.325}, "r2scan_gap_at_one_k_point_ev": 1.339, "largest_force_left_ev_angstrom": 0.146, "structure_from_learned_potential": {"lattice_angstrom": [[9.567, 5.524, 0.0], [-9.567, 5.524, 0.0], [0.0, 0.0, 45.81]], "sites_fractional": [["Ga", 0.0171, 0.5127, 0.6117], ["Ga", 0.1774, 0.8403, 0.6091], ["Ga", 0.0078, 0.0095, 0.6145], ["Ga", 0.1794, 0.3377, 0.6114], ["Ga", 0.3534, 0.6787, 0.6093], ["Ga", 0.3408, 0.1703, 0.6115], ["Ga", 0.5128, 0.5063, 0.6163], ["Ga", 0.6805, 0.8448, 0.6099], ["Ga", 0.5132, 0.0097, 0.608], ["Ga", 0.6767, 0.3418, 0.6179], ["Ga", 0.8471, 0.674, 0.6123], ["Ga", 0.8428, 0.1779, 0.6116], ["N", 0.1824, 0.6769, 0.5971], ["N", 0.3427, 0.0047, 0.5971], ["N", 0.1751, 0.1695, 0.598], ["N", 0.348, 0.5078, 0.5988], ["N", 0.5149, 0.8447, 0.596], ["N", 0.5094, 0.3397, 0.6006], ["N", 0.6767, 0.6724, 0.5994], ["N", 0.8444, 0.0101, 0.5967], ["N", 0.6753, 0.1803, 0.5983], ["N", 0.8441, 0.5045, 0.5998], ["N", 0.0118, 0.8429, 0.5991], ["N", 0.0144, 0.3448, 0.5989], ["Ga", 0.168, 0.6673, 0.5547], ["Ga", 0.3342, 0.0009, 0.5545], ["Ga", 0.1669, 0.1661, 0.5557], ["Ga", 0.3357, 0.5002, 0.5559], ["Ga", 0.502, 0.8346, 0.554], ["Ga", 0.5023, 0.335, 0.557], ["Ga", 0.667, 0.6664, 0.5562], ["Ga", 0.835, 0.0014, 0.5552], ["Ga", 0.6689, 0.1702, 0.5556], ["Ga", 0.8337, 0.4994, 0.5566], ["Ga", 0.0006, 0.835, 0.5557], ["Ga", 0.0019, 0.3347, 0.5558], ["N", 0.0, 0.5, 0.5418], ["N", 0.1667, 0.8333, 0.5418], ["N", 0.0, 0.0, 0.5418], ["N", 0.1667, 0.3333, 0.5418], ["N", 0.3333, 0.6667, 0.5418], ["N", 0.3333, 0.1667, 0.5418], ["N", 0.5, 0.5, 0.5418], ["N", 0.6667, 0.8333, 0.5418], ["N", 0.5, 0.0, 0.5418], ["N", 0.6667, 0.3333, 0.5418], ["N", 0.8333, 0.6667, 0.5418], ["N", 0.8333, 0.1667, 0.5418], ["Ga", 0.0, 0.5, 0.4991], ["Ga", 0.1667, 0.8333, 0.4991], ["Ga", 0.0, 0.0, 0.4991], ["Ga", 0.1667, 0.3333, 0.4991], ["Ga", 0.3333, 0.6667, 0.4991], ["Ga", 0.3333, 0.1667, 0.4991], ["Ga", 0.5, 0.5, 0.4991], ["Ga", 0.6667, 0.8333, 0.4991], ["Ga", 0.5, 0.0, 0.4991], ["Ga", 0.6667, 0.3333, 0.4991], ["Ga", 0.8333, 0.6667, 0.4991], ["Ga", 0.8333, 0.1667, 0.4991], ["N", 0.1667, 0.6667, 0.4851], ["N", 0.3333, 1.0, 0.4851], ["N", 0.1667, 0.1667, 0.4851], ["N", 0.3333, 0.5, 0.4851], ["N", 0.5, 0.8333, 0.4851], ["N", 0.5, 0.3333, 0.4851], ["N", 0.6667, 0.6667, 0.4851], ["N", 0.8333, 1.0, 0.4851], ["N", 0.6667, 0.1667, 0.4851], ["N", 0.8333, 0.5, 0.4851], ["N", 0.0, 0.8333, 0.4851], ["N", 1.0, 0.3333, 0.4851], ["Ga", 0.1667, 0.6667, 0.4424], ["Ga", 0.3333, 1.0, 0.4424], ["Ga", 0.1667, 0.1667, 0.4424], ["Ga", 0.3333, 0.5, 0.4424], ["Ga", 0.5, 0.8333, 0.4424], ["Ga", 0.5, 0.3333, 0.4424], ["Ga", 0.6667, 0.6667, 0.4424], ["Ga", 0.8333, 1.0, 0.4424], ["Ga", 0.6667, 0.1667, 0.4424], ["Ga", 0.8333, 0.5, 0.4424], ["Ga", 0.0, 0.8333, 0.4424], ["Ga", 1.0, 0.3333, 0.4424], ["N", 0.0, 0.5, 0.4284], ["N", 0.1667, 0.8333, 0.4284], ["N", 0.0, 0.0, 0.4284], ["N", 0.1667, 0.3333, 0.4284], ["N", 0.3333, 0.6667, 0.4284], ["N", 0.3333, 0.1667, 0.4284], ["N", 0.5, 0.5, 0.4284], ["N", 0.6667, 0.8333, 0.4284], ["N", 0.5, 0.0, 0.4284], ["N", 0.6667, 0.3333, 0.4284], ["N", 0.8333, 0.6667, 0.4284], ["N", 0.8333, 0.1667, 0.4284], ["Ga", 0.0, 0.5, 0.3857], ["Ga", 0.1667, 0.8333, 0.3857], ["Ga", 0.0, 0.0, 0.3857], ["Ga", 0.1667, 0.3333, 0.3857], ["Ga", 0.3333, 0.6667, 0.3857], ["Ga", 0.3333, 0.1667, 0.3857], ["Ga", 0.5, 0.5, 0.3857], ["Ga", 0.6667, 0.8333, 0.3857], ["Ga", 0.5, 0.0, 0.3857], ["Ga", 0.6667, 0.3333, 0.3857], ["Ga", 0.8333, 0.6667, 0.3857], ["Ga", 0.8333, 0.1667, 0.3857], ["N", 0.1667, 0.6667, 0.3717], ["N", 0.3333, 1.0, 0.3717], ["N", 0.1667, 0.1667, 0.3717], ["N", 0.3333, 0.5, 0.3717], ["N", 0.5, 0.8333, 0.3717], ["N", 0.5, 0.3333, 0.3717], ["N", 0.6667, 0.6667, 0.3717], ["N", 0.8333, 1.0, 0.3717], ["N", 0.6667, 0.1667, 0.3717], ["N", 0.8333, 0.5, 0.3717], ["N", 0.0, 0.8333, 0.3717], ["N", 1.0, 0.3333, 0.3717], ["H", 0.3333, 1.0, 0.3495], ["H", 0.1667, 0.1667, 0.3495], ["H", 0.3333, 0.5, 0.3495], ["H", 0.5, 0.8333, 0.3495], ["H", 0.6667, 0.6667, 0.3495], ["H", 0.6667, 0.1667, 0.3495], ["H", 0.8333, 0.5, 0.3495], ["H", 0.0, 0.8333, 0.3495], ["H", 1.0, 0.3333, 0.3495], ["Ga", 0.9956, 0.4953, 0.9993], ["Ga", 0.1501, 0.8226, 0.0039], ["Ga", 0.9835, 0.9894, 0.0027], ["Ga", 0.1572, 0.3262, 0.0021], ["Ga", 0.3255, 0.6569, 0.0055], ["Ga", 0.3169, 0.1597, 0.9991], ["Ga", 0.4886, 0.4917, 0.0018], ["Ga", 0.6521, 0.8233, 0.9971], ["Ga", 0.4875, 0.9914, 0.0004], ["Ga", 0.6588, 0.327, 0.9953], ["Ga", 0.8177, 0.6562, 0.9999], ["Ga", 0.8209, 0.1548, 0.9988], ["N", 0.1572, 0.659, 0.0154], ["N", 0.3202, 0.994, 0.0133], ["N", 0.1552, 0.1592, 0.0155], ["N", 0.3237, 0.4887, 0.017], ["N", 0.4908, 0.8286, 0.0148], ["N", 0.4914, 0.3233, 0.0119], ["N", 0.6548, 0.6593, 0.0143], ["N", 0.816, 0.9903, 0.0146], ["N", 0.6566, 0.1612, 0.0124], ["N", 0.8259, 0.4917, 0.0119], ["N", 0.9838, 0.8219, 0.0156], ["N", 0.988, 0.3258, 0.013], ["Ga", 0.165, 0.6652, 0.0579], ["Ga", 0.3325, 0.0001, 0.0567], ["Ga", 0.166, 0.166, 0.0574], ["Ga", 0.3327, 0.498, 0.0584], ["Ga", 0.501, 0.834, 0.057], ["Ga", 0.4997, 0.3317, 0.0558], ["Ga", 0.6657, 0.667, 0.0566], ["Ga", 0.8304, 0.9989, 0.0567], ["Ga", 0.666, 0.1669, 0.0557], ["Ga", 0.8321, 0.4987, 0.0557], ["Ga", 0.9972, 0.832, 0.0577], ["Ga", 0.9982, 0.3323, 0.0564], ["N", 0.0, 0.5, 0.0707], ["N", 0.1667, 0.8333, 0.0707], ["N", 0.0, 0.0, 0.0707], ["N", 0.1667, 0.3333, 0.0707], ["N", 0.3333, 0.6667, 0.0707], ["N", 0.3333, 0.1667, 0.0707], ["N", 0.5, 0.5, 0.0707], ["N", 0.6667, 0.8333, 0.0707], ["N", 0.5, 0.0, 0.0707], ["N", 0.6667, 0.3333, 0.0707], ["N", 0.8333, 0.6667, 0.0707], ["N", 0.8333, 0.1667, 0.0707], ["Ga", 0.0, 0.5, 0.1134], ["Ga", 0.1667, 0.8333, 0.1134], ["Ga", 0.0, 0.0, 0.1134], ["Ga", 0.1667, 0.3333, 0.1134], ["Ga", 0.3333, 0.6667, 0.1134], ["Ga", 0.3333, 0.1667, 0.1134], ["Ga", 0.5, 0.5, 0.1134], ["Ga", 0.6667, 0.8333, 0.1134], ["Ga", 0.5, 0.0, 0.1134], ["Ga", 0.6667, 0.3333, 0.1134], ["Ga", 0.8333, 0.6667, 0.1134], ["Ga", 0.8333, 0.1667, 0.1134], ["N", 0.1667, 0.6667, 0.1274], ["N", 0.3333, 1.0, 0.1274], ["N", 0.1667, 0.1667, 0.1274], ["N", 0.3333, 0.5, 0.1274], ["N", 0.5, 0.8333, 0.1274], ["N", 0.5, 0.3333, 0.1274], ["N", 0.6667, 0.6667, 0.1274], ["N", 0.8333, 1.0, 0.1274], ["N", 0.6667, 0.1667, 0.1274], ["N", 0.8333, 0.5, 0.1274], ["N", 0.0, 0.8333, 0.1274], ["N", 1.0, 0.3333, 0.1274], ["Ga", 0.1667, 0.6667, 0.1701], ["Ga", 0.3333, 1.0, 0.1701], ["Ga", 0.1667, 0.1667, 0.1701], ["Ga", 0.3333, 0.5, 0.1701], ["Ga", 0.5, 0.8333, 0.1701], ["Ga", 0.5, 0.3333, 0.1701], ["Ga", 0.6667, 0.6667, 0.1701], ["Ga", 0.8333, 1.0, 0.1701], ["Ga", 0.6667, 0.1667, 0.1701], ["Ga", 0.8333, 0.5, 0.1701], ["Ga", 0.0, 0.8333, 0.1701], ["Ga", 1.0, 0.3333, 0.1701], ["N", 0.0, 0.5, 0.1841], ["N", 0.1667, 0.8333, 0.1841], ["N", 0.0, 0.0, 0.1841], ["N", 0.1667, 0.3333, 0.1841], ["N", 0.3333, 0.6667, 0.1841], ["N", 0.3333, 0.1667, 0.1841], ["N", 0.5, 0.5, 0.1841], ["N", 0.6667, 0.8333, 0.1841], ["N", 0.5, 0.0, 0.1841], ["N", 0.6667, 0.3333, 0.1841], ["N", 0.8333, 0.6667, 0.1841], ["N", 0.8333, 0.1667, 0.1841], ["Ga", 0.0, 0.5, 0.2268], ["Ga", 0.1667, 0.8333, 0.2268], ["Ga", 0.0, 0.0, 0.2268], ["Ga", 0.1667, 0.3333, 0.2268], ["Ga", 0.3333, 0.6667, 0.2268], ["Ga", 0.3333, 0.1667, 0.2268], ["Ga", 0.5, 0.5, 0.2268], ["Ga", 0.6667, 0.8333, 0.2268], ["Ga", 0.5, 0.0, 0.2268], ["Ga", 0.6667, 0.3333, 0.2268], ["Ga", 0.8333, 0.6667, 0.2268], ["Ga", 0.8333, 0.1667, 0.2268], ["N", 0.1667, 0.6667, 0.2407], ["N", 0.3333, 1.0, 0.2407], ["N", 0.1667, 0.1667, 0.2407], ["N", 0.3333, 0.5, 0.2407], ["N", 0.5, 0.8333, 0.2407], ["N", 0.5, 0.3333, 0.2407], ["N", 0.6667, 0.6667, 0.2407], ["N", 0.8333, 1.0, 0.2407], ["N", 0.6667, 0.1667, 0.2407], ["N", 0.8333, 0.5, 0.2407], ["N", 0.0, 0.8333, 0.2407], ["N", 1.0, 0.3333, 0.2407], ["H", 0.3333, 1.0, 0.263], ["H", 0.1667, 0.1667, 0.263], ["H", 0.3333, 0.5, 0.263], ["H", 0.5, 0.8333, 0.263], ["H", 0.6667, 0.6667, 0.263], ["H", 0.6667, 0.1667, 0.263], ["H", 0.8333, 0.5, 0.263], ["H", 0.0, 0.8333, 0.263], ["H", 1.0, 0.3333, 0.263], ["N", 0.0657, 0.5178, 0.8035], ["O", 0.1995, 0.3819, 0.7036], ["Sc", 0.9139, 0.5744, 0.6833], ["O", 0.2097, 0.9103, 0.7528], ["Sc", 0.9847, 0.3138, 0.9324], ["Sc", 0.79, 0.9688, 0.9317], ["N", 0.3504, 0.5566, 0.9158], ["O", 0.232, 0.0153, 0.8062], ["N", 0.0103, 0.6981, 0.7172], ["O", 0.9387, 0.4183, 0.7], ["Sc", 0.3976, 0.0396, 0.7813], ["Si", 0.1002, 0.6667, 0.9402], ["N", 0.6736, 0.1697, 0.7233], ["Sc", 0.2995, 0.9782, 0.9353], ["Si", 0.8207, 0.8987, 0.7721], ["O", 0.8073, 0.2857, 0.9095], ["Sc", 0.6807, 0.3134, 0.8324], ["Si", 0.6871, 0.5652, 0.8666], ["O", 0.8654, 0.3814, 0.7711], ["Sc", 0.635, 0.1464, 0.9345], ["Si", 0.8353, 0.8713, 0.8756], ["Si", 0.8383, 0.0288, 0.6625], ["Si", 0.5969, 0.4224, 0.6787], ["N", 0.7648, 0.7303, 0.8529], ["N", 0.1655, 0.3229, 0.9594], ["Si", 0.231, 0.6533, 0.7932], ["O", 0.8898, 0.9615, 0.8048], ["N", 0.6792, 0.8696, 0.6524], ["O", 0.3844, 0.1759, 0.7519], ["Sc", 0.8697, 0.7306, 0.8147], ["Sc", 0.3367, 0.504, 0.6754], ["O", 0.1045, 0.7853, 0.9638], ["O", 0.2199, 0.6324, 0.8694], ["Si", 0.3142, 0.484, 0.9493], ["N", 0.5354, 0.5207, 0.6595], ["O", 0.4653, 0.9826, 0.9598], ["O", 0.7945, 0.5117, 0.8111], ["Sc", 0.4227, 0.3591, 0.8755], ["Si", 0.443, 0.0746, 0.8712], ["O", 0.7828, 0.4886, 0.8679], ["N", 0.3795, 0.7082, 0.6513], ["Sc", 0.7747, 0.4562, 0.9119], ["N", 0.8051, 0.8093, 0.9111], ["Sc", 0.1154, 0.19, 0.6832], ["O", 0.0296, 0.5104, 0.9566], ["O", 0.1974, 0.6658, 0.7567], ["O", 0.9497, 0.9152, 0.7505], ["O", 0.2739, 0.8105, 0.806], ["O", 0.5897, 0.1727, 0.7971], ["O", 0.7906, 0.6433, 0.9594], ["O", 0.2073, 0.1261, 0.712], ["O", 0.0041, 0.962, 0.8679], ["O", 0.592, 0.9452, 0.9115], ["O", 0.3338, 0.119, 0.6506], ["Si", 0.3717, 0.1704, 0.7168], ["Si", 0.1077, 0.0654, 0.893], ["Sc", 0.7729, 0.2537, 0.6853], ["O", 0.2196, 0.3383, 0.6506], ["Si", 0.6145, 0.9375, 0.8753], ["O", 0.661, 0.3176, 0.9547], ["Si", 0.7152, 0.9236, 0.7195], ["O", 0.5225, 0.7827, 0.8621], ["Sc", 0.7206, 0.7083, 0.6724], ["O", 0.0733, 0.5803, 0.6511], ["O", 0.2602, 0.1826, 0.8842], ["O", 0.8653, 0.687, 0.6523], ["N", 0.9842, 0.0229, 0.6545], ["O", 0.2449, 0.6445, 0.6967], ["Sc", 0.8378, 0.6976, 0.7387], ["O", 0.3193, 0.4663, 0.8613], ["N", 0.6086, 0.5021, 0.9005], ["Si", 0.9222, 0.5302, 0.7908], ["N", 0.291, 0.938, 0.8602], ["N", 0.0363, 0.1382, 0.9156], ["O", 0.456, 0.4843, 0.9613], ["N", 0.2495, 0.7712, 0.9222], ["Sc", 0.951, 0.8174, 0.939], ["O", 0.8136, 0.1516, 0.957], ["Si", 0.1044, 0.7464, 0.7489], ["O", 0.5534, 0.4899, 0.8428], ["Si", 0.0027, 0.1338, 0.8084], ["O", 0.4863, 0.9687, 0.7543], ["N", 0.5572, 0.8967, 0.7019], ["O", 0.498, 0.2301, 0.8577], ["Si", 0.2423, 0.5152, 0.8856], ["N", 0.686, 0.3588, 0.6596], ["O", 0.3548, 0.6243, 0.8012], ["Sc", 0.1133, 0.4858, 0.7232], ["O", 0.4954, 0.9877, 0.6514], ["N", 0.8316, 0.1694, 0.6517], ["O", 0.9762, 0.6409, 0.916], ["O", 0.2294, 0.8451, 0.6571], ["O", 0.7448, 0.7303, 0.7785], ["N", 0.7878, 0.9983, 0.8747], ["Si", 0.5234, 0.0173, 0.7206], ["N", 0.9771, 0.9964, 0.9624], ["Sc", 0.9198, 0.2243, 0.8674], ["Si", 0.2245, 0.6929, 0.6653], ["Si", 0.1165, 0.1462, 0.9488], ["O", 0.7233, 0.7807, 0.713], ["O", 0.8452, 0.0454, 0.699], ["O", 0.4699, 0.3191, 0.7005], ["Si", 0.0032, 0.3662, 0.7829], ["O", 0.5714, 0.047, 0.8618], ["O", 0.1049, 0.3796, 0.7576], ["O", 0.0409, 0.1967, 0.8402], ["O", 0.3107, 0.6166, 0.9663], ["Sc", 0.1454, 0.7502, 0.8802], ["N", 0.3986, 0.0399, 0.7015], ["O", 0.1271, 0.1728, 0.7863], ["Si", 0.5286, 0.8603, 0.6655], ["O", 0.126, 0.9462, 0.9129], ["N", 0.9676, 0.6816, 0.7738], ["O", 0.2614, 0.1333, 0.9581], ["Sc", 0.6316, 0.6374, 0.9348], ["O", 0.8268, 0.2818, 0.8417], ["O", 0.7208, 0.5473, 0.7006], ["N", 0.6257, 0.8071, 0.9566], ["O", 0.9113, 0.2024, 0.793], ["O", 0.0512, 0.7683, 0.8364], ["N", 0.7346, 0.9668, 0.7551], ["Sc", 0.1564, 0.0607, 0.7585], ["Si", 0.2087, 0.8897, 0.8275], ["Sc", 0.438, 0.7807, 0.9356], ["O", 0.4556, 0.0959, 0.9074], ["Sc", 0.7068, 0.1437, 0.7665], ["O", 0.0818, 0.3927, 0.8943], ["Si", 0.3614, 0.0062, 0.6661], ["Sc", 0.4627, 0.6227, 0.8359]]}, "structure_after_r2scan": {"lattice_angstrom": [[9.567, 5.524, 0.0], [-9.567, 5.524, 0.0], [0.0, 0.0, 45.81]], "sites_fractional": [["Ga", 0.0168, 0.5121, 0.6119], ["Ga", 0.1776, 0.8396, 0.6099], ["Ga", 0.0077, 0.0089, 0.6148], ["Ga", 0.1788, 0.337, 0.612], ["Ga", 0.3529, 0.6778, 0.6098], ["Ga", 0.3407, 0.1696, 0.6118], ["Ga", 0.5123, 0.5056, 0.6167], ["Ga", 0.6807, 0.8444, 0.6102], ["Ga", 0.513, 0.0089, 0.6084], ["Ga", 0.6757, 0.3408, 0.6181], ["Ga", 0.8472, 0.6732, 0.6124], ["Ga", 0.842, 0.1768, 0.6118], ["N", 0.1826, 0.6768, 0.5972], ["N", 0.3427, 0.0037, 0.5972], ["N", 0.1753, 0.1695, 0.5982], ["N", 0.3475, 0.5071, 0.599], ["N", 0.5147, 0.8441, 0.5962], ["N", 0.5088, 0.3392, 0.6006], ["N", 0.6768, 0.672, 0.5995], ["N", 0.8444, 0.0094, 0.5967], ["N", 0.6745, 0.1792, 0.5983], ["N", 0.8442, 0.5039, 0.5998], ["N", 0.0124, 0.8425, 0.5991], ["N", 0.0141, 0.3442, 0.599], ["Ga", 0.1681, 0.6675, 0.555], ["Ga", 0.3342, 0.0007, 0.5548], ["Ga", 0.1669, 0.1662, 0.556], ["Ga", 0.3357, 0.5001, 0.5562], ["Ga", 0.5021, 0.8347, 0.5544], ["Ga", 0.5022, 0.3351, 0.5572], ["Ga", 0.6671, 0.6664, 0.5565], ["Ga", 0.835, 0.0013, 0.5554], ["Ga", 0.6686, 0.1701, 0.5559], ["Ga", 0.8337, 0.4994, 0.5568], ["Ga", 0.0009, 0.8352, 0.5561], ["Ga", 0.002, 0.3347, 0.5561], ["N", 0.0, 0.5, 0.5418], ["N", 0.1667, 0.8333, 0.5418], ["N", 0.0, 0.0, 0.5418], ["N", 0.1667, 0.3333, 0.5418], ["N", 0.3333, 0.6667, 0.5418], ["N", 0.3333, 0.1667, 0.5418], ["N", 0.5, 0.5, 0.5418], ["N", 0.6667, 0.8333, 0.5418], ["N", 0.5, 0.0, 0.5418], ["N", 0.6667, 0.3333, 0.5418], ["N", 0.8333, 0.6667, 0.5418], ["N", 0.8333, 0.1667, 0.5418], ["Ga", 0.0, 0.5, 0.4991], ["Ga", 0.1667, 0.8333, 0.4991], ["Ga", 0.0, 0.0, 0.4991], ["Ga", 0.1667, 0.3333, 0.4991], ["Ga", 0.3333, 0.6667, 0.4991], ["Ga", 0.3333, 0.1667, 0.4991], ["Ga", 0.5, 0.5, 0.4991], ["Ga", 0.6667, 0.8333, 0.4991], ["Ga", 0.5, 0.0, 0.4991], ["Ga", 0.6667, 0.3333, 0.4991], ["Ga", 0.8333, 0.6667, 0.4991], ["Ga", 0.8333, 0.1667, 0.4991], ["N", 0.1667, 0.6667, 0.4851], ["N", 0.3333, 1.0, 0.4851], ["N", 0.1667, 0.1667, 0.4851], ["N", 0.3333, 0.5, 0.4851], ["N", 0.5, 0.8333, 0.4851], ["N", 0.5, 0.3333, 0.4851], ["N", 0.6667, 0.6667, 0.4851], ["N", 0.8333, 1.0, 0.4851], ["N", 0.6667, 0.1667, 0.4851], ["N", 0.8333, 0.5, 0.4851], ["N", 0.0, 0.8333, 0.4851], ["N", 1.0, 0.3333, 0.4851], ["Ga", 0.1667, 0.6667, 0.4424], ["Ga", 0.3333, 1.0, 0.4424], ["Ga", 0.1667, 0.1667, 0.4424], ["Ga", 0.3333, 0.5, 0.4424], ["Ga", 0.5, 0.8333, 0.4424], ["Ga", 0.5, 0.3333, 0.4424], ["Ga", 0.6667, 0.6667, 0.4424], ["Ga", 0.8333, 1.0, 0.4424], ["Ga", 0.6667, 0.1667, 0.4424], ["Ga", 0.8333, 0.5, 0.4424], ["Ga", 0.0, 0.8333, 0.4424], ["Ga", 1.0, 0.3333, 0.4424], ["N", 0.0, 0.5, 0.4284], ["N", 0.1667, 0.8333, 0.4284], ["N", 0.0, 0.0, 0.4284], ["N", 0.1667, 0.3333, 0.4284], ["N", 0.3333, 0.6667, 0.4284], ["N", 0.3333, 0.1667, 0.4284], ["N", 0.5, 0.5, 0.4284], ["N", 0.6667, 0.8333, 0.4284], ["N", 0.5, 0.0, 0.4284], ["N", 0.6667, 0.3333, 0.4284], ["N", 0.8333, 0.6667, 0.4284], ["N", 0.8333, 0.1667, 0.4284], ["Ga", 0.0, 0.5, 0.3857], ["Ga", 0.1667, 0.8333, 0.3857], ["Ga", 0.0, 0.0, 0.3857], ["Ga", 0.1667, 0.3333, 0.3857], ["Ga", 0.3333, 0.6667, 0.3857], ["Ga", 0.3333, 0.1667, 0.3857], ["Ga", 0.5, 0.5, 0.3857], ["Ga", 0.6667, 0.8333, 0.3857], ["Ga", 0.5, 0.0, 0.3857], ["Ga", 0.6667, 0.3333, 0.3857], ["Ga", 0.8333, 0.6667, 0.3857], ["Ga", 0.8333, 0.1667, 0.3857], ["N", 0.1667, 0.6667, 0.3717], ["N", 0.3333, 1.0, 0.3717], ["N", 0.1667, 0.1667, 0.3717], ["N", 0.3333, 0.5, 0.3717], ["N", 0.5, 0.8333, 0.3717], ["N", 0.5, 0.3333, 0.3717], ["N", 0.6667, 0.6667, 0.3717], ["N", 0.8333, 1.0, 0.3717], ["N", 0.6667, 0.1667, 0.3717], ["N", 0.8333, 0.5, 0.3717], ["N", 0.0, 0.8333, 0.3717], ["N", 1.0, 0.3333, 0.3717], ["H", 0.3333, 1.0, 0.3495], ["H", 0.1667, 0.1667, 0.3495], ["H", 0.3333, 0.5, 0.3495], ["H", 0.5, 0.8333, 0.3495], ["H", 0.6667, 0.6667, 0.3495], ["H", 0.6667, 0.1667, 0.3495], ["H", 0.8333, 0.5, 0.3495], ["H", 0.0, 0.8333, 0.3495], ["H", 1.0, 0.3333, 0.3495], ["Ga", 0.9958, 0.4962, 0.999], ["Ga", 0.1501, 0.8233, 0.0036], ["Ga", 0.9836, 0.9901, 0.0025], ["Ga", 0.1577, 0.3274, 0.0017], ["Ga", 0.3259, 0.658, 0.0051], ["Ga", 0.3164, 0.1603, 0.9988], ["Ga", 0.4887, 0.4927, 0.0014], ["Ga", 0.6522, 0.8242, 0.9967], ["Ga", 0.4874, 0.9925, 0.0], ["Ga", 0.6593, 0.3277, 0.9952], ["Ga", 0.818, 0.6571, 0.9996], ["Ga", 0.8211, 0.1556, 0.9984], ["N", 0.1574, 0.6597, 0.0153], ["N", 0.3199, 0.9949, 0.0132], ["N", 0.1556, 0.1605, 0.0154], ["N", 0.3239, 0.4896, 0.0168], ["N", 0.4906, 0.8297, 0.0146], ["N", 0.4914, 0.324, 0.0118], ["N", 0.6547, 0.6596, 0.0142], ["N", 0.8163, 0.9915, 0.0145], ["N", 0.657, 0.1619, 0.0123], ["N", 0.8263, 0.4926, 0.0119], ["N", 0.984, 0.8227, 0.0156], ["N", 0.9884, 0.3268, 0.0128], ["Ga", 0.165, 0.6653, 0.0576], ["Ga", 0.3324, 0.0003, 0.0564], ["Ga", 0.166, 0.1662, 0.0572], ["Ga", 0.3327, 0.4981, 0.0582], ["Ga", 0.5009, 0.8342, 0.0567], ["Ga", 0.4996, 0.3318, 0.0555], ["Ga", 0.6656, 0.667, 0.0563], ["Ga", 0.8301, 0.999, 0.0564], ["Ga", 0.666, 0.1668, 0.0554], ["Ga", 0.8321, 0.4988, 0.0555], ["Ga", 0.997, 0.832, 0.0574], ["Ga", 0.998, 0.3323, 0.0561], ["N", 0.0, 0.5, 0.0707], ["N", 0.1667, 0.8333, 0.0707], ["N", 0.0, 0.0, 0.0707], ["N", 0.1667, 0.3333, 0.0707], ["N", 0.3333, 0.6667, 0.0707], ["N", 0.3333, 0.1667, 0.0707], ["N", 0.5, 0.5, 0.0707], ["N", 0.6667, 0.8333, 0.0707], ["N", 0.5, 0.0, 0.0707], ["N", 0.6667, 0.3333, 0.0707], ["N", 0.8333, 0.6667, 0.0707], ["N", 0.8333, 0.1667, 0.0707], ["Ga", 0.0, 0.5, 0.1134], ["Ga", 0.1667, 0.8333, 0.1134], ["Ga", 0.0, 0.0, 0.1134], ["Ga", 0.1667, 0.3333, 0.1134], ["Ga", 0.3333, 0.6667, 0.1134], ["Ga", 0.3333, 0.1667, 0.1134], ["Ga", 0.5, 0.5, 0.1134], ["Ga", 0.6667, 0.8333, 0.1134], ["Ga", 0.5, 0.0, 0.1134], ["Ga", 0.6667, 0.3333, 0.1134], ["Ga", 0.8333, 0.6667, 0.1134], ["Ga", 0.8333, 0.1667, 0.1134], ["N", 0.1667, 0.6667, 0.1274], ["N", 0.3333, 1.0, 0.1274], ["N", 0.1667, 0.1667, 0.1274], ["N", 0.3333, 0.5, 0.1274], ["N", 0.5, 0.8333, 0.1274], ["N", 0.5, 0.3333, 0.1274], ["N", 0.6667, 0.6667, 0.1274], ["N", 0.8333, 1.0, 0.1274], ["N", 0.6667, 0.1667, 0.1274], ["N", 0.8333, 0.5, 0.1274], ["N", 0.0, 0.8333, 0.1274], ["N", 1.0, 0.3333, 0.1274], ["Ga", 0.1667, 0.6667, 0.1701], ["Ga", 0.3333, 1.0, 0.1701], ["Ga", 0.1667, 0.1667, 0.1701], ["Ga", 0.3333, 0.5, 0.1701], ["Ga", 0.5, 0.8333, 0.1701], ["Ga", 0.5, 0.3333, 0.1701], ["Ga", 0.6667, 0.6667, 0.1701], ["Ga", 0.8333, 1.0, 0.1701], ["Ga", 0.6667, 0.1667, 0.1701], ["Ga", 0.8333, 0.5, 0.1701], ["Ga", 0.0, 0.8333, 0.1701], ["Ga", 1.0, 0.3333, 0.1701], ["N", 0.0, 0.5, 0.1841], ["N", 0.1667, 0.8333, 0.1841], ["N", 0.0, 0.0, 0.1841], ["N", 0.1667, 0.3333, 0.1841], ["N", 0.3333, 0.6667, 0.1841], ["N", 0.3333, 0.1667, 0.1841], ["N", 0.5, 0.5, 0.1841], ["N", 0.6667, 0.8333, 0.1841], ["N", 0.5, 0.0, 0.1841], ["N", 0.6667, 0.3333, 0.1841], ["N", 0.8333, 0.6667, 0.1841], ["N", 0.8333, 0.1667, 0.1841], ["Ga", 0.0, 0.5, 0.2268], ["Ga", 0.1667, 0.8333, 0.2268], ["Ga", 0.0, 0.0, 0.2268], ["Ga", 0.1667, 0.3333, 0.2268], ["Ga", 0.3333, 0.6667, 0.2268], ["Ga", 0.3333, 0.1667, 0.2268], ["Ga", 0.5, 0.5, 0.2268], ["Ga", 0.6667, 0.8333, 0.2268], ["Ga", 0.5, 0.0, 0.2268], ["Ga", 0.6667, 0.3333, 0.2268], ["Ga", 0.8333, 0.6667, 0.2268], ["Ga", 0.8333, 0.1667, 0.2268], ["N", 0.1667, 0.6667, 0.2407], ["N", 0.3333, 1.0, 0.2407], ["N", 0.1667, 0.1667, 0.2407], ["N", 0.3333, 0.5, 0.2407], ["N", 0.5, 0.8333, 0.2407], ["N", 0.5, 0.3333, 0.2407], ["N", 0.6667, 0.6667, 0.2407], ["N", 0.8333, 1.0, 0.2407], ["N", 0.6667, 0.1667, 0.2407], ["N", 0.8333, 0.5, 0.2407], ["N", 0.0, 0.8333, 0.2407], ["N", 1.0, 0.3333, 0.2407], ["H", 0.3333, 1.0, 0.263], ["H", 0.1667, 0.1667, 0.263], ["H", 0.3333, 0.5, 0.263], ["H", 0.5, 0.8333, 0.263], ["H", 0.6667, 0.6667, 0.263], ["H", 0.6667, 0.1667, 0.263], ["H", 0.8333, 0.5, 0.263], ["H", 0.0, 0.8333, 0.263], ["H", 1.0, 0.3333, 0.263], ["N", 0.0657, 0.5206, 0.8036], ["O", 0.1981, 0.3809, 0.7044], ["Sc", 0.9136, 0.5729, 0.6836], ["O", 0.2117, 0.9115, 0.7525], ["Sc", 0.9855, 0.3147, 0.9316], ["Sc", 0.7898, 0.971, 0.9311], ["N", 0.349, 0.5587, 0.9156], ["O", 0.2305, 0.0166, 0.8054], ["N", 0.0113, 0.6972, 0.7172], ["O", 0.938, 0.4163, 0.6995], ["Sc", 0.3988, 0.0373, 0.7815], ["Si", 0.0995, 0.6679, 0.9403], ["N", 0.6736, 0.1712, 0.7236], ["Sc", 0.2995, 0.9809, 0.9346], ["Si", 0.8252, 0.9033, 0.7719], ["O", 0.8072, 0.2845, 0.9089], ["Sc", 0.6783, 0.3198, 0.8315], ["Si", 0.6866, 0.5667, 0.8664], ["O", 0.864, 0.3831, 0.7715], ["Sc", 0.6349, 0.1473, 0.934], ["Si", 0.8337, 0.8729, 0.8751], ["Si", 0.8377, 0.028, 0.6625], ["Si", 0.5953, 0.4217, 0.6786], ["N", 0.7619, 0.7314, 0.8524], ["N", 0.1659, 0.3243, 0.9592], ["Si", 0.2312, 0.6552, 0.7936], ["O", 0.8933, 0.965, 0.8047], ["N", 0.6785, 0.8673, 0.6525], ["O", 0.3863, 0.1765, 0.752], ["Sc", 0.8703, 0.7345, 0.8147], ["Sc", 0.3347, 0.5023, 0.6765], ["O", 0.1007, 0.784, 0.964], ["O", 0.2148, 0.6332, 0.8697], ["Si", 0.3144, 0.4857, 0.9489], ["N", 0.5348, 0.5206, 0.6594], ["O", 0.4649, 0.9865, 0.9597], ["O", 0.7951, 0.5168, 0.8109], ["Sc", 0.4211, 0.3587, 0.8745], ["Si", 0.4422, 0.0753, 0.8707], ["O", 0.785, 0.4929, 0.8676], ["N", 0.3792, 0.7076, 0.6516], ["Sc", 0.7752, 0.4571, 0.9111], ["N", 0.8043, 0.81, 0.9107], ["Sc", 0.1127, 0.1894, 0.6844], ["O", 0.0301, 0.5112, 0.9565], ["O", 0.1995, 0.6672, 0.7569], ["O", 0.9545, 0.9194, 0.7506], ["O", 0.2733, 0.8129, 0.8059], ["O", 0.5893, 0.1724, 0.7971], ["O", 0.7895, 0.6459, 0.9594], ["O", 0.207, 0.1261, 0.7123], ["O", 0.0025, 0.9639, 0.8676], ["O", 0.591, 0.9462, 0.9114], ["O", 0.3334, 0.1176, 0.6506], ["Si", 0.3711, 0.1698, 0.717], ["Si", 0.1057, 0.0664, 0.8927], ["Sc", 0.7702, 0.2509, 0.6856], ["O", 0.2155, 0.3386, 0.6512], ["Si", 0.612, 0.9363, 0.8752], ["O", 0.6641, 0.3191, 0.9547], ["Si", 0.7174, 0.9258, 0.7196], ["O", 0.5191, 0.7804, 0.8626], ["Sc", 0.723, 0.7093, 0.6727], ["O", 0.0736, 0.5796, 0.651], ["O", 0.26, 0.1851, 0.8855], ["O", 0.8653, 0.6854, 0.6522], ["N", 0.9834, 0.0217, 0.6547], ["O", 0.2434, 0.6425, 0.6968], ["Sc", 0.8406, 0.7008, 0.739], ["O", 0.3218, 0.4709, 0.8608], ["N", 0.6077, 0.5024, 0.9], ["Si", 0.9227, 0.5335, 0.7909], ["N", 0.2885, 0.9409, 0.86], ["N", 0.0334, 0.1375, 0.9156], ["O", 0.4562, 0.4862, 0.9611], ["N", 0.2486, 0.7741, 0.9225], ["Sc", 0.9499, 0.8176, 0.9385], ["O", 0.8135, 0.1527, 0.957], ["Si", 0.1068, 0.7479, 0.7488], ["O", 0.5554, 0.4887, 0.8422], ["Si", 0.004, 0.1377, 0.8089], ["O", 0.4871, 0.9674, 0.7541], ["N", 0.5604, 0.8996, 0.7018], ["O", 0.4967, 0.2307, 0.8573], ["Si", 0.2424, 0.5178, 0.8851], ["N", 0.6831, 0.3565, 0.6596], ["O", 0.3561, 0.6277, 0.8014], ["Sc", 0.1095, 0.4864, 0.7239], ["O", 0.4946, 0.9862, 0.6515], ["N", 0.8276, 0.1663, 0.6516], ["O", 0.9751, 0.6414, 0.9162], ["O", 0.2297, 0.8443, 0.657], ["O", 0.7478, 0.7348, 0.7781], ["N", 0.7853, 0.9986, 0.8744], ["Si", 0.5243, 0.0182, 0.7207], ["N", 0.9768, 0.9969, 0.9624], ["Sc", 0.9134, 0.2269, 0.867], ["Si", 0.2241, 0.6915, 0.6655], ["Si", 0.115, 0.147, 0.9486], ["O", 0.7273, 0.7838, 0.7129], ["O", 0.8476, 0.0476, 0.6989], ["O", 0.4679, 0.3185, 0.7004], ["Si", 0.0017, 0.3681, 0.7836], ["O", 0.5684, 0.0447, 0.8615], ["O", 0.1001, 0.3785, 0.7578], ["O", 0.0387, 0.1994, 0.8407], ["O", 0.3119, 0.6183, 0.9661], ["Sc", 0.142, 0.7536, 0.8801], ["N", 0.3989, 0.04, 0.7016], ["O", 0.1297, 0.1789, 0.787], ["Si", 0.5287, 0.8587, 0.6658], ["O", 0.1235, 0.945, 0.9123], ["N", 0.97, 0.6843, 0.7736], ["O", 0.2595, 0.1331, 0.958], ["Sc", 0.6312, 0.6382, 0.9343], ["O", 0.8239, 0.2869, 0.841], ["O", 0.7195, 0.5468, 0.7003], ["N", 0.6252, 0.8097, 0.9564], ["O", 0.9107, 0.204, 0.7936], ["O", 0.0501, 0.7712, 0.8362], ["N", 0.7384, 0.97, 0.7549], ["Sc", 0.1599, 0.0629, 0.7602], ["Si", 0.2076, 0.892, 0.8273], ["Sc", 0.4368, 0.7807, 0.9348], ["O", 0.4561, 0.0975, 0.907], ["Sc", 0.7087, 0.1465, 0.767], ["O", 0.0825, 0.3928, 0.8938], ["Si", 0.3615, 0.0058, 0.6664], ["Sc", 0.4674, 0.6244, 0.8354]]}, "definitions": "The barrier for holes is the channel's valence edge less the insulator's, and that for electrons is the insulator's conduction edge less the channel's. By our own rule, the glass's valence edge passes over one filled level for every 20 anions, which in oxides usually puts it 0.2 to 0.7 eV under the highest, and with nitrogen can put it further. Its conduction edge passes over up to as many empty levels that are spread over fewer than ten atoms.", "run_times": ["r²SCAN and HSE06 on the channel's crystal (4 atoms): 11 s on 16 vCPUs (Intel Xeon).", "melt, quench and vibrations of the glass with PET-MAD, 6 runs (116 atoms): 2,148 to 4,333 s each on 4 vCPUs (AMD EPYC).", "r²SCAN relaxation of the glass in the DFT code, 6 runs (116 atoms): 137 to 401 s each on 16 vCPUs (AMD EPYC, Intel Xeon).", "levels of the glass in the DFT code, once with HSE06 and twice with dielectric-dependent PBE0, 6 runs (116 atoms): 233 to 393 s each on 16 vCPUs (AMD EPYC, Intel Xeon).", "melt and quench of the insulator on the channel with PET-MAD, 10 runs (297 atoms): 944 to 4,767 s each on 16 vCPUs (AMD EPYC, Intel Xeon).", "r²SCAN relaxation of the stack in the DFT code, 10 runs (387 atoms): 344 to 1,534 s each on 16 vCPUs (AMD EPYC, Intel Xeon)."]}